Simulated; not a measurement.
{"formula": "LaPSe", "space_group": "Pnma", "property": "electric field gradients and quadrupole couplings", "method": {"name": "r²SCAN+rVV10", "program": "dft", "known_error": "In our tests on 74 crystals, 83 quadrupole couplings of various elements lay typically 10% from the measured ones, and within 25% four times in five, though small ones can be far off."}, "notes": ["The gradients are for atoms at rest. Vzz is the tensor's principal value of largest size. A coupling is the size of eQVzz/h, for the isotope's tabulated quadrupole moment Q (Stone, IAEA, INDC(NDS)-0833, 2021). A site's number counts its element's sites in the structure's order."], "caution": "The crystal's structure or ground state is in some doubt; see the notes after the results.", "values": {"sites": {"La1": {"Vzz_1e21_V_per_m2": 6.71, "asymmetry": 0.68, "Vzz_axis": "along c (towards a neighbouring Se)", "isotope": "139La", "quadrupole_coupling_size_MHz": 33.4, "highest_NQR_line_MHz": 6.81}, "La2": {"Vzz_1e21_V_per_m2": 7.1, "asymmetry": 0.1, "Vzz_axis": "at 68° to its shortest bond (to Se)", "isotope": "139La", "quadrupole_coupling_size_MHz": 35.4, "highest_NQR_line_MHz": 7.57}, "P": {"Vzz_1e21_V_per_m2": -12.0, "asymmetry": 0.64}, "Se1": {"Vzz_1e21_V_per_m2": 4.05, "asymmetry": 0.1}, "Se2": {"Vzz_1e21_V_per_m2": -2.51, "asymmetry": 0.33}}}, "structure": {"cell": {"a": 5.864, "b": 5.751, "c": 17.632}, "sites": [["La", "4c", 0.0175, 0.25, 0.1306], ["La", "4c", 0.4815, 0.25, 0.8542], ["P", "8d", 0.1837, 0.0527, 0.5033], ["Se", "4c", 0.0157, 0.25, 0.3103], ["Se", "4c", 0.4857, 0.25, 0.6791]], "relaxed_in": "r²SCAN+rVV10", "starting_structure": "a calculated one from the Alexandria database"}, "ground_state": {"method": "r²SCAN+rVV10", "program": "dft", "energy_above_hull_meV_per_atom": 0, "magnetic_order": "none"}, "notes_on_the_results": {"notes": ["The remaining notes are on the crystal's structure and ground state.", "At its size, the gap in r²SCAN+rVV10 is typically 20 to 40% too narrow, by our tests, and can be under half the real one."]}, "run_times": {"this_property": ["r²SCAN+rVV10 single point with electric field gradients (24 atoms, 80 k-points): 20 s on 16 vCPUs (AMD EPYC)."]}}